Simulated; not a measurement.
{"formula": "BaSrCaMoO6", "space_group": "F-43m", "property": "orbital make-up of the electronic states", "method": {"name": "r²SCAN, with Löwdin's projections of the states", "program": "our DFT code", "known_error": "In our tests on 61 crystals, our DFT code and VASP agreed within 0.05 eV on a centre and 1 point on a share nine times in ten, but another choice of orbitals often changes a share by 10 to 60% of itself, and typically moves a centre by 0.1 eV, or by 0.3 for an early metal's d and 0.7 for a metal's p."}, "notes": ["Our DFT code projects the states on free atoms' orbitals, made orthogonal by Löwdin's method, and our own script averages over energy, so counts and shares are approximate.", "A shell's centre is the mean energy of the middle 80% of its filled states, over all its element's atoms, and its marks are the means around their 10% and 90% points. Its count includes its share of the bonds, so a formally empty shell has one too.", "What a shell has below the lowest energy that is counted, as in the 2s bands of N, O and F, is left out, so its count can be short.", "Energies are from the valence-band top, and states are counted down to −12 eV, or −17 for Ba 5p. A shell may have gaps between its marks, so its centre is a mean and needn't be a level. Weight in a distant band can pull a mark far out, and the centre too.", "The shares of the highest filled and the lowest empty state are means over any states that are degenerate with them. Those within 0.3 eV can differ, since a flatter band nearby can outweigh that state.", "The rest of the states lies in shells that aren't named, such as most elements' outer s, or in no orbital, as between the atoms. Most metals' empty p shells aren't projected on, so their neighbours' counts and shares take in part of that weight.", "The empty d shells of Ba, Sr and Ca are projected on for the shares, and not for the counts.", "The d shells of Ba, Sr and Ca are wide enough to take in part of the neighbours' states, so their weight in the filled states can be too high.", "These states are calculated without spin–orbit coupling, which would split Ba 5p.", "The remaining notes are on the crystal's structure and ground state.", "The gap in r²SCAN is typically 20 to 30% too narrow, by our tests."], "structure": {"cell": {"a": 8.322}, "sites": [["Ba", "4a", 0, 0, 0], ["Sr", "4b", 0.5, 0.5, 0.5], ["Ca", "4c", 0.25, 0.25, 0.25], ["Mo", "4d", 0.75, 0.75, 0.75], ["O", "24g", 0.5201, 0.25, 0.25]], "relaxed_in": "r²SCAN", "starting_structure": "a calculated one from the Materials Project"}, "values": {"filled_shells": {"Ba 5p": {"electrons_per_atom": 5.9, "centre_eV": -10.74, "lower_mark_eV": -10.9, "upper_mark_eV": -10.0}, "Mo 4d": {"electrons_per_atom": 3.3, "centre_eV": -4.05, "lower_mark_eV": -4.4, "upper_mark_eV": -3.7}, "O 2p": {"electrons_per_atom": 5.1, "centre_eV": -1.83, "lower_mark_eV": -4.1, "upper_mark_eV": -0.4}}, "shares_within_0.3_eV_of_the_valence_band_top_percent": {"O 2p": 97, "Sr 4d": 1, "Ba 5d": 1, "the rest": 1}, "shares_within_0.3_eV_of_the_conduction_band_bottom_percent": {"Mo 4d": 61, "O 2p": 19, "Ca 3d": 8, "Ba 5d": 5, "Sr 4d": 4, "the rest": 4}, "shares_of_the_highest_filled_state_percent": {"O 2p": 99, "the rest": 1}, "shares_of_the_lowest_empty_state_percent": {"Mo 4d": 64, "O 2p": 13, "Ca 3d": 9, "Ba 5d": 6, "Sr 4d": 5, "the rest": 4}}, "ground_state": {"method": "r²SCAN", "program": "our DFT code", "energy_above_hull_meV_per_atom": 37, "magnetic_order": "none"}, "notes_on_the_results": {"notes": ["The highest energy at which Ba 5p holds most of the states is −10.48 eV, and the next band begins 5.75 eV above that."]}, "run_times": {"this_property": ["Our DFT code, r²SCAN single point with density of states, 2 runs (10 atoms, 5×5×5 k-mesh, 12×12×12 k-mesh for the density of states): 8 to 15 s each on 16 vCPUs (AMD EPYC).", "Of these, the runs added for the analysis of the shells (methods run: r²SCAN) used 4.0 vCPU-minutes.", "Of these, the runs added for the analysis of the band edges (methods run: r²SCAN) used 2.1 vCPU-minutes.", "A calculation may also rest on runs that weren't added for it."]}}